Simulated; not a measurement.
{"capacitor": "A film of wurtzite GaN (0001), 8 cation planes thick, at the polar bulk's lattice, between NiO₂-ended LaNiO₃(001) electrodes", "model": "It's a periodic stack at 0 K, which starts as one domain with abrupt, coherent interfaces, though the search may move their outermost anions. One slab of the electrode joins the film's top to the next image's bottom, which shorts the capacitor. The cell's area is 43.8 Å², each plane has 5 of the film's cations, and the electrodes are strained onto it. Unless a change is named, the film starts stoichiometric, in whole bilayers. Polarisation is counted from the flat, layered form's, so it points to the metal-polar face.", "method": "Plane-wave PAW DFT in VASP 6.6.1 at 520 eV, with 4 irreducible k-points, Gaussian smearing of 0.15 eV and no spin. For each face the learned potential PET-MAD proposed structures, from a basin-hopping search of the registry and the outermost atoms' places, at one orientation of the electrode. Where it found several low ones, they were ranked by three DFT steps each, in a film of 6 cation planes whose middle was held as in the bulk. The whole stack's atoms and its third cell vector were then relaxed in r²SCAN+rVV10, with PET-MAD proposing the steps. Every other method is a single point on that structure. A barrier is the distance from the Fermi level to the film's band edge, extrapolated to its outermost cations along the straight line of the electrostatic potential at its middle's atoms, whose slope is the field. In a polar (001) fluorite that line is fitted with a tail from each face, which falls to 31% a plane, so its field is the one that the middle would have without the faces' distortions. r²SCAN+rVV10's edges are those of a crystal that repeats the film's middle, on a Γ-centred mesh and without spin–orbit coupling. Each other method's edges are those, moved by its difference from r²SCAN+rVV10 in the bulk. r²SCAN+rVV10, PBEsol, LDA and RPBE, whose gaps are too small, are each self-consistent in the whole stack. The values with HSE06's edges keep r²SCAN+rVV10's potential and Fermi level in the stack. The polarisation is the Berry phase of the crystal that repeats the middle, and the displacement field adds the electrons' response to the film's field, by PBEsol's optical permittivity. A layer's offset is null where it lacks a fifth or more of the bulk's anions. A contact is a pair within 1.2 times the sum of its covalent radii, and isn't a bond where anions lie between two metals.", "known_errors": "These ideal interfaces miss our marks against measured ones, which are rough, oxidised and full of defects. Our 52 barriers with HSE06's edges are a mean of 0.6 eV (28%) off, counting three that we couldn't calculate as wholly wrong, and their changes between electrodes 0.47 eV (94%), with 71% of signs right. In GaN the Fermi level always came out too near the valence band, by up to 1.2 eV. In our own tests, HSE06 in the whole stack differed from its edges alone by a mean of 0.15 eV, and by up to 0.7 (25%). An electrode twice as thick moved two stacks' barriers by up to 0.07 eV (3%), and Quantum ESPRESSO matched VASP's PBEsol barriers to a mean of 0.01 eV (under 1%). The barriers' changes on switching also miss our mark. Eight are a mean of 0.7 eV (130%) from measured ones, which is worse than guessing no change. SrRuO₃'s screening length on BaTiO₃ is 2.1 and 3.4 times two measured ones. An electrode twice as thick moved two stacks' changes by 0.05 eV (14 and 10%). Faces of nearly the same energy can have very different barriers, and the search can miss a lower one. Between HfO₂, Hf₀.₅Zr₀.₅O₂ and ZrO₂ on one electrode, beyond the usual shift between those films, 30% of the barriers differed by over 0.25 eV (14% of their mean), and the worst by 2.5 eV, which can reverse the change on switching. So such a difference may come from the face that was found, and not from the film or electrode.", "numerical_checks": "The relaxation took 7 DFT points, and left a largest force of 0.022 eV/Å. A single point with spin ended with moments of up to 1.25 µB, on Ni, and an energy 1.518 eV a cell lower. A finer k-mesh moves PBEsol's barriers by up to 0.006 eV (0.3% of its gap), and the voltage across the film from -0.050 to -0.057 V (by 13%). Spin moves r²SCAN+rVV10's barriers by up to 0.189 eV (8.2% of its gap), and the voltage across the film from -0.071 to -0.325 V (by 356%).", "doubts": ["Some of these results are doubtful; see the notes after them."], "the_film's_bulk": {"lattice": "stress-free", "atoms_in_its_cell": 4, "that_cell's_r²SCAN+rVV10_edges_A": [3.181, 3.181, 5.181], "angles_deg": [90.0, 90.0, 120.0], "gaps_eV": {"r²SCAN+rVV10": 2.32, "PBEsol": 1.91, "LDA": 1.96, "RPBE": 2.01, "TASK": 3.0, "HSE06": 3.25}, "the_polar_phase's_r²SCAN+rVV10_polarisation_across_the_film_uC_per_cm2": 133.9, "its_PBEsol_optical_permittivity": 5.9}, "the_electrodes": {"crystal": "cubic perovskite LaNiO₃", "face": "NiO₂-ended LaNiO₃(001)", "r²SCAN+rVV10_bulk_a_b_c_A": [3.795, 3.795, 3.795], "principal_strains_to_fit_the_film_percent": [2.7, -1.2], "atomic_planes": 7, "atoms_in_its_first_plane": {"O": 6, "Ni": 3}}, "on_switching": {"about": "The downward state is the upward one inverted. Each polarity has its own lowest interfaces, so these include any change in their bonding or registry, which a real electrode may not follow. The effective screening length is ε₀ times the barrier's change over the displacement field's, and is negative where that bonding outweighs the imperfect screening.", "either_electrode": {"electron_barrier_with_the_polarisation_pointing_away_less_towards_it_eV": {"r²SCAN+rVV10": 0.07, "PBEsol": 0.05, "LDA": 0.05, "RPBE": 0.05, "the_methods_agree_in_sign": "yes", "PBEsol_on_a_finer_k-mesh": 0.06, "r²SCAN+rVV10_with_spin": 0.32}, "r²SCAN+rVV10_effective_screening_length_A": 0.002}}, "polarised_upwards": {"outcome": "It stays polar, with 100% of the bulk's polarisation across its middle.", "between_the_outermost_cation_planes_A": 18.15, "barriers_at_the_bottom_and_top_eV": {"HSE06's edges on r²SCAN+rVV10's line-up": {"for_electrons": [1.51, 1.44], "for_holes": [1.75, 1.82]}, "r²SCAN+rVV10": {"for_electrons": [1.14, 1.07], "for_holes": [1.19, 1.26]}, "PBEsol": {"for_electrons": [0.92, 0.87], "for_holes": [1.0, 1.05]}, "LDA": {"for_electrons": [1.0, 0.95], "for_holes": [0.98, 1.03]}, "RPBE": {"for_electrons": [0.96, 0.91], "for_holes": [1.06, 1.11]}, "PBEsol_on_a_finer_k-mesh": {"for_electrons": [0.93, 0.87], "for_holes": [0.99, 1.05]}, "r²SCAN+rVV10_with_spin": {"for_electrons": [1.2, 0.88], "for_holes": [1.12, 1.45]}}, "upward_field_in_the_film_MV_per_cm": {"r²SCAN+rVV10": -0.4, "PBEsol": -0.3, "LDA": -0.3, "RPBE": -0.3}, "r²SCAN+rVV10_in_the_middle": {"upward_polarisation_of_its_structure_at_no_field_uC_per_cm2": 133.6, "upward_displacement_field_uC_per_cm2": 133.4, "strain_across_the_film_percent": -0.1}, "r²SCAN+rVV10_cation_planes_from_the_bottom": {"height_A": [0.0, 2.61, 5.2, 7.79, 10.38, 12.96, 15.55, 18.15], "cations'_offset_above_their_layer's_anions_A": [1.98, 0.63, 0.64, 0.64, 0.64, 0.64, 0.64, 0.65], "that_offset_in_the_bulk_A": [0.64, 0.64, 0.64, 0.64, 0.64, 0.64, 0.64, 0.64], "states_at_the_Fermi_level_per_eV_and_cation": [0.013, 0.0022, 0.0004, 9.9e-05, 0.00011, 0.00058, 0.0032, 0.0077], "cations'_mean_Bader_charge_e": [1.74, 1.62, 1.62, 1.62, 1.62, 1.62, 1.62, 1.65]}, "r²SCAN+rVV10_interfaces": {"bottom": {"outermost_cations_to_the_electrode's_first_plane_A": 2.88, "that_plane's_buckling_A": 1.16, "outermost_non-metals'_heights_beyond_those_cations_A": {"N": [0.53, 0.68, 2.53, 2.94, 3.24]}, "bonds_between_non-metals": [{"pair": "N–N", "per_nm2": 2.3, "shortest_and_mean_A": [1.1, 1.1]}], "this_face_has_reacted": "The electrode took 3 of the film's N in each cell, against 5 of its cations in a plane.", "anions_that_changed_places": "In each cell, 3 of the electrode's O changed places with the film's N. The distance to the electrode, its buckling and its charge count each where it now lies, and the other values where it came from.", "Bader_charge_of_the_electrode's_nearer_half_e_per_nm2": 0.46, "outermost_non-metals'_mean_Bader_charges_e": {"N": -0.8}, "search": "Of 192 structures relaxed on PET-MAD, no other was distinct and low enough to try in DFT."}, "top": {"outermost_cations_to_the_electrode's_first_plane_A": 1.98, "that_plane's_buckling_A": 0.58, "outermost_non-metals'_heights_beyond_those_cations_A": {"N": [-0.7, -0.66, -0.65, -0.64, -0.58]}, "contacts_from_the_film_to_the_electrode": [{"pair": "Ga–O", "per_nm2": 11.4, "shortest_and_mean_A": [1.89, 1.94]}, {"pair": "Ga–Ni", "per_nm2": 13.7, "shortest_and_mean_A": [2.43, 2.65]}], "Bader_charge_of_the_electrode's_nearer_half_e_per_nm2": -5.36, "outermost_non-metals'_mean_Bader_charges_e": {"N": -1.59}, "search": "PET-MAD relaxed 192 structures, and DFT tried 2. In J/m² over the chosen one they had 0.00, 0.03 in r²SCAN+rVV10, roughly, and 0.00, 0.03 on PET-MAD."}}, "r²SCAN+rVV10_structure": {"formula": "N40Ga40O33Ni12La9", "cell_A": [[0.0, 5.51, 0.0], [-7.953, 2.755, 0.0], [3.669, -1.129, 34.911]], "only_these_atoms_are_printed": "those from 0.7 Å inside the outermost cations' planes to 3.7 Å outside", "atoms_x_y_z_A": "O -3.93 2.27 -3.50; O -6.50 7.25 -3.40; N -1.08 2.02 -3.24; Ni -4.92 6.29 -3.00; N -5.35 4.51 -2.94; Ni -3.71 3.83 -2.60; N -0.25 2.22 -2.53; O -3.24 5.60 -2.39; Ni -6.31 3.17 -2.34; N -3.21 3.61 -0.68; N -6.41 3.71 -0.53; O -4.90 6.51 -0.40; O -1.54 0.99 -0.39; O -0.05 3.75 -0.38; Ga -3.21 5.54 -0.36; Ga -6.43 5.52 0.07; Ga -1.66 2.82 0.07; Ga -4.79 2.84 0.08; Ga -0.01 0.07 0.14; N -3.24 5.58 17.46; N -4.77 2.78 17.49; N -1.62 2.83 17.50; N -6.43 5.52 17.52; N -0.05 0.09 17.57; Ga -3.18 3.78 18.12; Ga -4.84 6.43 18.12; Ga -0.05 3.74 18.15; Ga -6.34 3.66 18.18; Ga -1.72 1.04 18.19; O -5.19 6.36 19.99; O -2.52 1.29 20.00; O -2.95 4.00 20.01; O -5.64 3.59 20.01; O -0.09 3.82 20.04; Ni -4.08 2.42 20.14; Ni -1.41 5.24 20.21; Ni -6.75 5.14 20.23; O -0.11 1.06 20.57"}}, "notes_on_the_results": {"doubts": ["In this stack, the bottom electrode's plane 1, counted from the film, rearranged, with atoms 1.7 Å (rms) from its crystal's sites.", "In this stack, the bottom face reacted in the search and isn't abrupt, as the electrode took 3 of the film's N in each cell, against 5 of its cations in a plane.", "In this stack, spin moves r²SCAN+rVV10's barriers by up to 0.189 eV (8.2% of its gap), and the voltage across the film from -0.071 to -0.325 V (by 356%)."]}, "run_times": ["r²SCAN+rVV10 relaxation of the film's bulk crystal in VASP (4 atoms): 376 s on 32 vCPUs (AMD EPYC).", "r²SCAN+rVV10, PBEsol, LDA, RPBE, TASK band edges of the film's bulk crystal in VASP (4 atoms): 32 s on 32 vCPUs (AMD EPYC).", "HSE06 band edges of the film's bulk crystal in VASP (4 atoms): 191 s on 32 vCPUs (AMD EPYC).", "r²SCAN+rVV10 Berry phases and PBEsol optical permittivity of the film's bulk crystal in VASP (4 atoms): 230 s on 32 vCPUs (AMD EPYC).", "r²SCAN+rVV10 relaxation of an electrode's bulk crystal in VASP (5 atoms): 540 s on 16 vCPUs (AMD EPYC).", "search for an interface's structure with the learned potential PET-MAD, 2 runs (94 atoms): 526 to 563 s each on 32 vCPUs (AMD EPYC).", "first relaxation of a capacitor with the learned potential PET-MAD, 3 runs (114 to 134 atoms): 19 to 28 s each on 8 vCPUs (AMD EPYC, Intel Xeon).", "r²SCAN+rVV10 relaxation of a capacitor in VASP, with steps from PET-MAD, 3 runs (114 to 134 atoms): 4,061 to 11,750 s each on 32 vCPUs (AMD EPYC, Intel Xeon).", "r²SCAN+rVV10 single point of a capacitor in VASP, with Bader charges by critic2 (134 atoms): 3,887 s on 32 vCPUs (Intel Xeon).", "PBEsol, LDA, RPBE single points of a capacitor in VASP (134 atoms): 2,236 s on 32 vCPUs (AMD EPYC).", "PBEsol single point of a capacitor in VASP (134 atoms): 2,119 s on 32 vCPUs (AMD EPYC).", "r²SCAN+rVV10 single point of a capacitor with spin in VASP (134 atoms): 5,476 s on 32 vCPUs (AMD EPYC).", "single points of a capacitor in VASP, with no result: 2,320 s on 32 vCPUs (Intel Xeon).", "r²SCAN+rVV10 band edges and Berry phase of a crystal that repeats the film's middle in VASP (4 atoms): 44 s on 32 vCPUs (AMD EPYC)."]}